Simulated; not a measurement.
{"film": "amorphous In–Ga–Zn oxide (In:Ga:Zn = 1:1:2)", "defect": "one added H", "method": "Plane-wave PAW DFT in VASP 6.6.1, with the potentials In_d, Ga_d_GW, Zn, O and H, at 450 eV, in a periodic amorphous cell of about 72 metal atoms, made self-consistent at the one k-point (¼, ¼, ¼). Each run begins with a rough one in PBEsol, which in a charged cell gives a BRMIX warning, as it starts from neutral atoms. Every run is a single point at a structure that r²SCAN relaxed in our DFT code, in a cell that a learned potential had quenched. A defect's structure is a minimum from a search about one site. It needn't be the lowest there, nor its charge the stable one. The cell has one defect for about 100 O, and a uniform background cancels any charge. Its O are matched to the perfect film's by the least movement, which also names any vacant site, and a distance from the defect is from the nearest of that site and its H. r²SCAN and LAK are meta-GGAs, and HSE06 is a screened hybrid. A quadrupole coupling, as NMR sees it, is C_Q = eQV_zz/h, where V_zz is the largest principal value in size of the electric field gradient at the nucleus, with the atoms at rest and no spin. η is that tensor's asymmetry, from 0 to 1, and near 1 the sign of C_Q means little. Q is 2.85783 for ²H, −25.58 for ¹⁷O, 772 for ¹¹⁵In, 107 for ⁷¹Ga and 122 for ⁶⁷Zn, in mb (Pyykkö, Mol. Phys. 116, 1328, 2018), the last good to 8%. The cores are frozen, so their polarisation is left out. The atoms described are any H, any hydroxyl's O, the nearest metal to any H on metal and, where electrons are trapped, the nearby metal or pair of metals whose spheres gain most s electrons in r²SCAN. Beside an H, those must also match the metals that hold the electrons in our DFT code. If that leaves no O or no metal, the most changed one is added, which is that within 4 Å whose 1s level the defect moves most, up or down. In, Ga and Zn count as bonded to O within 2.65, 2.35 and 2.5 Å, and to H within 2.45, 2.2 and 2.25, and H to O within 1.3.", "film's_making": "The film is modelled by 8 cubic, periodic and stoichiometric cells of 162 atoms, with no surface and no hydrogen of their own. A learned potential cooled each from a melt, at 30 K/ps from 1,900 to 700 K, at no pressure. Most compositions were cooled more slowly, but those like this one then tend to crystallise. r²SCAN relaxed the cells to zero pressure, though a cube keeps a shear stress of about 1 GPa, and aged them: it put a vacancy (neutral, and +2) or a proton at each O, or a hydride beside each metal atom, relaxed, undid that and relaxed again, and kept any form that was over 0.04 eV lower with no O–O or metal–metal bond. A wider search can still find lower ones. A sputtered or ALD film isn't made so, and its structure may differ.", "known_errors": "Against PySCF's r²SCAN with all electrons in 11 small molecules, the gradients at In, Ga and Zn were on average 10 to 12% too small with the usual potentials, and 2 to 4% with semicore ones, which free the next s and p shells. With either they were about 4% too small at O, and 3% too large at H. In four cells of amorphous InGaZnO₄, semicore potentials raised In's by 10%, Ga's by 9% and Zn's by 4%. No value here is corrected for that. In five defects' cells with the usual potentials, a cutoff of 600 eV or four k-points moved an element's in r²SCAN by under 1% on average. No larger cell was tried, and no second code has repeated a film.", "lab_check": "Against seven measured couplings of Zn, Ga and O in crystalline oxides and hydroxides, r²SCAN's median miss was 20%, which misses our bar of 15%, LAK's 20% and HSE06's 18%. r²SCAN's were 20 to 26% too small at three Ga, 43% at the one Zn, and up to 17% too large at three O. With semicore potentials, which we tried afterwards, its median miss was 18%. We found none at In or H, or in a film.", "series": "Quadrupole couplings: added H atoms in amorphous In–Ga–Zn oxide (In:Ga:Zn = 1:1:2)", "cell": {"name": "cell 8, site 79", "atoms_with_no_defect": "In18 Ga18 Zn36 O90", "side_Å": 12.73, "film's_density_g/cm³": 5.67}, "charge": "−1", "hydrogen_is": "H on metal", "atoms_within_4_Å_of_the_defect_or_described_below,_by_their_numbers_in_this_cell,_xyz_in_Å": "H 162: 0.00 0.00 0.00; Ga 20: 0.53 -1.51 -0.39; In 7: -2.01 -0.10 0.91; O 85: -1.30 -1.99 0.29; O 132: 2.23 -0.60 -0.99; Zn 54: -1.19 1.29 -1.88; O 96: -1.45 1.89 1.19; Zn 64: 2.12 1.34 -1.08; O 159: 0.52 2.06 -1.82; O 92: 2.07 2.00 0.76; O 142: -2.81 0.42 -1.00; O 111: 0.33 -2.24 -2.16; O 153: 1.41 -2.81 0.60; O 79: 1.97 -0.54 2.69; Ga 31: 2.84 0.90 1.99; O 115: -1.53 -0.12 -3.31; O 89: -1.09 0.61 3.52; Ga 21: -0.19 -1.30 -3.71; In 5: 0.99 3.69 0.94; Zn 63: 3.75 -1.22 0.02; Zn 68: 0.49 -0.54 3.92; Zn 66: 2.63 -0.97 -2.84", "about_this_form": ["This form came from a search for H on metal, which usually isn't the lowest at this charge: in r²SCAN a hydroxyl beside a metal–metal bond is often lower.", "The film doesn't go back once this defect is undone, so its changes include a lasting rearrangement."], "nuclei": [{"nucleus": "²H of atom 162", "is": "an H on metal", "neighbours_(and_how_many_O_each_metal_has)": "Ga at 1.64 Å (4 O), In at 2.21 Å (4 O); nearest O at 2.40 and 2.51 Å", "C_Q_MHz": {"r²SCAN": 0.051, "LAK": 0.053, "HSE06": 0.052}, "η": {"r²SCAN": 0.4, "LAK": 0.41, "HSE06": 0.37}}, {"nucleus": "¹⁷O of atom 85", "is": "the most changed O within 4 Å", "neighbours_(and_how_many_O_each_metal_has)": "Ga at 1.81 Å (4 O), Ga at 2.01 Å (4 O), In at 2.11 Å (4 O)", "from_the_defect_Å": 2.4, "in_the_perfect_film": "Ga at 1.88 Å (4 O), Ga at 1.91 Å (4 O), In at 2.16 Å (4 O)", "moved_from_there_Å": 0.54, "in_the_perfect_film_in_r²SCAN": {"C_Q_MHz": 6.5, "η": 0.55}, "C_Q_MHz": {"r²SCAN": 4.75, "LAK": 4.37, "HSE06": 4.99}, "η": {"r²SCAN": 0.51, "LAK": 0.53, "HSE06": 0.54}}, {"nucleus": "⁷¹Ga of atom 20", "is": "the nearest metal to an H on metal", "neighbours": "O at 1.86, 1.93, 2.01 and 2.02 Å; H at 1.64 Å; nearest metal Zn at 3.11 Å", "from_the_defect_Å": 1.64, "in_the_perfect_film": "O at 1.82, 1.88, 1.88 and 1.90 Å; nearest metal Zn at 2.92 Å", "moved_from_there_Å": 1.01, "in_the_perfect_film_in_r²SCAN": {"C_Q_MHz": 10.5, "η": 0.68}, "C_Q_MHz": {"r²SCAN": -16.4, "LAK": -16.7, "HSE06": -17.0}, "η": {"r²SCAN": 0.46, "LAK": 0.44, "HSE06": 0.45}}], "other_atoms_within_4_Å": {"columns": "the atom (and its neighbours), its distance from the defect in Å, C_Q in MHz in the perfect film in r²SCAN, the same here in r²SCAN, LAK and HSE06, and η here in r²SCAN", "rows": ["In 7 (4 O and 1 H, was 4 O) 2.21 -251 242 237 255 0.88", "O 132 (GaZn3) 2.51 -3.43 -1.79 -1.77 -1.81 0.46", "Zn 54 (4 O) 2.57 -24.5 -25.8 -26.2 -27.2 0.43", "O 96 (InGaZn) 2.66 -3.67 4.25 3.90 4.48 0.60", "Zn 64 (4 O) 2.73 -10.6 -11.0 -11.2 -11.5 0.62", "O 159 (InZn2) 2.79 4.97 4.62 4.24 4.86 0.53", "O 92 (InGaZn) 2.98 5.34 5.83 5.38 6.06 0.63", "O 142 (In3Zn) 3.02 1.98 1.90 1.74 2.04 0.52", "O 111 (Ga2Zn, was GaZn2) 3.13 4.78 5.56 5.32 5.67 0.52", "O 153 (GaZn2) 3.21 4.42 4.58 4.24 4.76 0.69", "O 79 (GaZn2, was Ga2Zn) 3.38 5.17 4.98 4.57 5.18 0.39", "Ga 31 (4 O) 3.59 9.6 -10.6 -10.6 -11.2 0.49", "O 115 (In2GaZn) 3.65 2.48 2.84 2.70 2.96 0.58", "O 89 (Ga2Zn) 3.74 3.90 4.09 3.85 4.26 0.26", "Ga 21 (4 O) 3.93 -8.7 8.0 7.9 8.2 0.99", "In 5 (4 O, was 5 O) 3.94 -309 -289 -287 -305 0.32", "Zn 63 (4 O) 3.94 14.0 -18.9 -19.1 -19.8 0.53", "Zn 68 (4 O) 3.99 -17.5 -15.5 -15.7 -16.2 0.91", "Zn 66 (4 O) 3.99 -20.2 -19.7 -20.1 -20.6 0.79"]}, "run_times": ["r²SCAN ground state, with core levels and field gradients, in VASP, 2 runs (162 to 163 atoms): 625 to 724 s each on 16 vCPUs (AMD EPYC, Intel Xeon).", "LAK ground state, with core levels and field gradients, in VASP (163 atoms): 1,029 s on 16 vCPUs (AMD EPYC).", "HSE06 ground state, with core levels and field gradients, in VASP (163 atoms): 3,804 s on 16 vCPUs (AMD EPYC)."]}